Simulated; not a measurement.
{"formula": "Al2SiSe", "space_group": "I-42d", "property": "Raman spectrum", "method": {"name": "harmonic modes at Γ, from force constants, Born charges and Raman tensors by perturbation theory in r²SCAN, with Placzek's formula for a powder's areas at 532 nm and 300 K, off resonance", "program": "The DFT code, with our own scripts for the modes, their symmetries and their areas", "known_error": "In our tests on 40 insulators, half of 110 measured Raman lines were met within 1.4%, and nine in ten within 7%; the line of largest area was the one that is measured strongest in 8 of 10 crystals (whose spectra we took from memory), and no efficiency was set against a measured one."}, "notes": ["Strongest means of largest area. Widths aren't calculated, and a narrow line may stand taller.", "Only a few kinds of bond are examined in naming a mode's motion, so it may also stretch others.", "Stability away from Γ wasn't calculated.", "The remaining notes are on the crystal's structure and ground state.", "The gap in r²SCAN is typically 20 to 30% too narrow, by our tests."], "caution": "Some of these results are doubtful; see the notes after them.", "structure": {"cell": {"a": 5.702, "c": 11.528}, "sites": [["Al", "8d", 0.2298, 0.25, 0.125], ["Si", "4a", 0, 0, 0], ["Se", "4b", 0, 0, 0.5]], "relaxed_in": "r²SCAN", "starting_structure": "a calculated one from the Alexandria database"}, "values": {"lines_allowed_by_symmetry": 13, "strongest_line_cm-1": 315, "strongest_line_percent_of_area": 60, "strongest_line_efficiency_1e-9_per_cm_per_sr": 2600, "total_efficiency_1e-9_per_cm_per_sr": 4400, "lines": [{"frequency_cm-1": 103, "symmetry": "E", "area_percent_of_strongest": 4, "kinetic_energy_and_motion": "Se 55%, Al 36%"}, {"frequency_cm-1": 139, "symmetry": "B1", "area_percent_of_strongest": 7, "kinetic_energy_and_motion": "Se 74%, Al 19%"}, {"frequency_cm-1": 146, "symmetry": "E", "area_percent_of_strongest": 30, "kinetic_energy_and_motion": "Al 54%, Si 37%"}, {"frequency_cm-1": 157, "symmetry": "B2", "area_percent_of_strongest": 4, "kinetic_energy_and_motion": "Al 37%, Si 34%, Se 29%"}, {"frequency_cm-1": 202, "symmetry": "E", "area_percent_of_strongest": "<1", "kinetic_energy_and_motion": "Se 49%, Al 30%, Si 22%; stretches Al–Se"}, {"frequency_cm-1": 213, "symmetry": "B1", "area_percent_of_strongest": "<1", "kinetic_energy_and_motion": "Al 53%, Se 26%, Si 21%; stretches Al–Se"}, {"frequency_cm-1": 241, "symmetry": "E", "area_percent_of_strongest": "<1", "kinetic_energy_and_motion": "Al 60%, Se 37%; stretches Al–Se"}, {"frequency_cm-1": 244, "symmetry": "B2", "area_percent_of_strongest": "<1", "kinetic_energy_and_motion": "Al 78%, Se 22%; stretches Al–Se"}, {"frequency_cm-1": 315, "symmetry": "A1", "area_percent_of_strongest": 100, "kinetic_energy_and_motion": "Al 100%; stretches Al–Se"}, {"frequency_cm-1": 392, "symmetry": "E", "area_percent_of_strongest": 1, "kinetic_energy_and_motion": "Si 62%, Al 37%; stretches Al–Si"}, {"frequency_cm-1": 403, "symmetry": "B1", "area_percent_of_strongest": "<1", "kinetic_energy_and_motion": "Si 72%, Al 28%; stretches Al–Si"}, {"frequency_cm-1": 460, "symmetry": "E", "area_percent_of_strongest": 16, "kinetic_energy_and_motion": "Si 51%, Al 49%; stretches Al–Si"}, {"frequency_cm-1": 476, "symmetry": "B2", "area_percent_of_strongest": 4, "kinetic_energy_and_motion": "Al 51%, Si 49%; stretches Al–Si"}], "optical_modes_by_where_symmetry_allows_them": {"Raman": "A1 + 3B1", "Raman and infrared": "3B2 + 6E", "neither Raman nor infrared": "2A2"}, "mean_electronic_permittivity": 8.94}, "ground_state": {"method": "r²SCAN", "program": "dft", "energy_above_hull_meV_per_atom": 71, "magnetic_order": "none"}, "notes_on_the_results": {"notes": ["In the vibration at 315 cm⁻¹, with the largest move of an atom taken as 0.1 Å, the first-order changes of length include +0.05 Å for Al–Si (2.41 Å long) and −0.06 Å for Al–Se (2.55 Å long).", "With a least direct gap of only 1.65 eV in r²SCAN, the Raman strengths are rough, and in our test a gap of 1.2 eV gave ZnO the wrong strongest line. They grow fast as a gap narrows, so any error in the gap shows in them, and a laser of 2.33 eV that is near the real gap, or above it, gives other strengths, by resonance.", "Polar modes are given at their transverse frequencies, with only the Raman area that is scattered within about 15 cm⁻¹ of those. Their longitudinal and oblique waves scatter at other frequencies, up to 496 cm⁻¹, and are left out of the lines, the total and the shares."]}, "run_times": {"this_property": ["r²SCAN DFPT Γ-point phonons, permittivity and Born charges with their ground state (8 atoms, 75 k-points, further k-points of its own for the field's response): 26 s on 16 vCPUs (AMD EPYC).", "r²SCAN DFPT Raman tensors and χ⁽²⁾ with their ground state (8 atoms, 4×4×4 k-mesh, 9×9×9 k-mesh for the density and further k-points of its own for the field's response): 2.1 min on 16 vCPUs (AMD EPYC).", "Together these used 40 vCPU-minutes."]}}